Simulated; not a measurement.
{"material": "amorphous Si₇₀Sr₃₀ oxynitride with 18% N", "nominal_atomic_percent": {"N": 10.97, "O": 49.96, "Si": 27.35, "Sr": 11.72}, "how_its_cells_were_made": "The learned potential PET-MAD-S 1.6 cooled 6 melts of about 98 atoms (starting temperature 4100 to 4200 K) at 89 to 93 K/ps, with its pressure corrected to DFT's, to 45% of their starting temperature, and then to 300 K in a few ps. VASP, in r²SCAN+rVV10 without spin, then relaxed each glass's atoms and volume at 0 K. Springs kept the hot anions from pairing. So fast a quench leaves more disorder than a real glass has, and the composition may really crystallise or unmix.", "cell": "Number 4 of 6. One cell's values scatter about the glass's.", "atoms_in_the_cell": {"N": 10, "O": 48, "Si": 26, "Sr": 11}, "structure": {"method": "A learned potential's quench, last relaxed in r²SCAN+rVV10 by our DFT code.", "cubic_cell_side_angstrom": 10.855, "positions_angstrom": {"N": [[1.82, 0.18, 8.81], [3.71, 0.85, 4.28], [7.67, 10.66, 3.87], [3.06, 4.38, 5.19], [8.52, 6.38, 1.23], [10.24, 3.86, 8.95], [0.8, 0.24, 0.6], [1.04, 10.56, 4.05], [8.88, 3.54, 0.53], [0.24, 8.99, 7.57]], "O": [[0.12, 5.53, 6.82], [4.69, 4.26, 9.58], [4.24, 5.14, 1.19], [0.78, 2.89, 0.11], [0.92, 2.13, 2.6], [2.33, 10.22, 6.32], [2.99, 1.91, 0.91], [1.56, 3.39, 7.28], [0.2, 7.36, 1.53], [9.01, 0.09, 1.49], [9.86, 3.23, 6.36], [7.08, 9.17, 1.61], [3.28, 6.96, 2.66], [4.75, 5.23, 7.05], [3.45, 10.56, 10.82], [2.11, 6.29, 0.21], [6.17, 8.69, 7.97], [5.48, 5.39, 4.33], [5.54, 0.23, 1.09], [7.95, 9.44, 6.26], [5.54, 8.51, 10.59], [7.64, 4.29, 2.85], [5.28, 2.7, 0.91], [3.79, 7.99, 8.62], [5.99, 6.39, 9.1], [7.52, 6.8, 6.46], [1.44, 2.35, 5.02], [8.24, 1.15, 6.3], [9.25, 8.64, 2.78], [9.62, 1.4, 10.09], [5.84, 2.51, 4.62], [10.76, 7.19, 9.67], [1.4, 7.27, 4.66], [6.64, 4.92, 0.46], [9.71, 6.38, 3.73], [4.76, 1.47, 9.57], [6.95, 4.11, 8.12], [9.96, 1.61, 4.39], [3.35, 9.1, 4.09], [10.83, 0.73, 6.8], [7.17, 10.54, 10.0], [9.89, 9.61, 10.11], [1.67, 8.76, 10.54], [5.85, 0.3, 6.08], [3.8, 6.98, 5.4], [8.66, 8.05, 8.43], [3.83, 2.1, 6.6], [1.95, 4.67, 2.36]], "Si": [[0.93, 7.41, 0.1], [1.06, 10.47, 7.42], [0.67, 1.3, 3.98], [10.07, 3.01, 10.36], [8.25, 9.87, 2.53], [9.99, 0.09, 0.15], [2.56, 3.03, 5.99], [7.39, 10.79, 5.49], [2.76, 5.78, 1.62], [6.35, 9.85, 0.29], [10.15, 8.57, 8.88], [5.28, 7.86, 9.1], [2.88, 7.58, 4.16], [4.34, 5.42, 5.44], [1.36, 1.74, 1.11], [1.92, 10.34, 10.34], [8.12, 4.75, 1.38], [10.85, 4.06, 7.45], [4.85, 1.44, 5.31], [5.63, 4.96, 8.36], [5.23, 4.19, 0.28], [9.77, 1.64, 6.0], [4.39, 1.08, 0.26], [9.6, 7.08, 2.29], [7.54, 8.17, 7.22], [2.62, 10.46, 4.62]], "Sr": [[7.58, 4.69, 5.29], [7.29, 1.96, 2.47], [1.98, 7.08, 7.28], [0.59, 4.9, 4.3], [4.22, 10.46, 7.99], [6.05, 6.81, 2.29], [8.58, 5.72, 9.42], [3.81, 3.15, 3.06], [2.64, 2.7, 9.23], [10.3, 8.6, 5.02], [7.33, 1.76, 8.91]]}}, "density": {"method": "The volume that VASP's r²SCAN+rVV10 gave after the learned potential's quench.", "known_error": "It was 4% from the measured density (root mean square) in 45 oxide glasses and dense films.", "g_per_cm3": 3.38}, "thermal_conductivity": {"method": "Calculated by the harmonic theory of Allen and Feldman, in r²SCAN+rVV10 without spin, by our plane-wave PAW DFT code. That relaxed the cell's atoms again at its volume, to 0.003 eV/Å, and found its force constants by perturbation theory, at 500 eV and Γ. They were interpolated to 4×4×4 wavevectors, with the long-ranged forces of the Born charges. A mode's diffusivity sums its couplings to the others by the heat flux, and we gave that sum's delta function a Gaussian's standard deviation of 1.5 meV, which is four spacings of the lower half of the modes. The modes have Bose–Einstein statistics, and the structure is frozen at every temperature. Anharmonicity, the long free paths of sound waves, any electrons' heat and a film's interfaces are left out.", "known_error": "It usually reads low, and it failed its check on films. For about 55 bulk oxide glasses at room temperature, it gave a median 0.8 of the measured value, and 0.65 to 1.1 for eight in ten. About a quarter of those were measured as diffusivities, which we multiplied by our own heat capacities. For 19 oxide and nitride films the median was 0.8 too, but that range was 0.5 to 1.6, and it predicted the changes between one laboratory's films no better than assuming none. In–Zn and In–Ga–Zn oxides read 0.45 to 0.75, and no oxide of Hf or Zr could be checked. Other temperatures are nearly unchecked, and the cold values can be much lower still, as Si₃N₄'s was at 100 K.", "at_300_k_w_per_m_k": 0.824, "along_x_y_and_z_at_300_k_w_per_m_k": [0.82, 0.815, 0.837], "by_temperature_w_per_m_k": {"100 K": 0.404, "150 K": 0.564, "200 K": 0.679, "250 K": 0.762, "300 K": 0.824, "400 K": 0.907, "500 K": 0.958, "600 K": 0.991}}, "dielectric_response": {"method": "Perturbation theory in r²SCAN+rVV10 by our DFT code, on a shifted 2×2×2 mesh, with the ions' part from the harmonic modes at Γ. One soft mode can dominate that part in a cell.", "known_error": "These weren't themselves checked against measurements. In 356 oxide cells both constants were a median 2% above those of a method in VASP, whose static constant erred by about 25% against measured oxides. That one was 1.6 to 1.8 times too high for five of nine films with much La or Zr, and only 0.4 to 0.6 of the four highest measured constants, those of Nb₂O₅, SrTa₂O₆, LaLuO₃ and a bismuth borate.", "electronic_dielectric_constant": 2.85, "static_dielectric_constant": 9.22, "mean_born_charges_e": {"N": -2.14, "O": -1.85, "Si": 3.19, "Sr": 2.46}}, "run_times": ["r²SCAN+rVV10 relaxation, perturbation theory with a field and Allen–Feldman sums in our DFT code (95 atoms): 364 s on 16 vCPUs (AMD EPYC)."]}